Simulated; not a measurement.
{"formula": "Hf3Rh2CuGaAl2", "space_group": "Amm2", "property": "relaxed structure and formation energy", "method": {"name": "r²SCAN", "program": "dft", "known_error": "On alloys and other crystals with few anions or none in our tests, it missed measured formation enthalpies by 0.05 eV per atom and volumes by 1.5% on average. Its competing phases and elements may have used any of our builds. Put on one zero, their energies agreed within 0.13 meV per atom in nine of ten, but about one magnetic run in fifty ended in another state."}, "notes": ["A learned potential took the relaxation's first steps, and DFT finished it. No distortion of lower symmetry was looked for, except any that an order of spins or orbitals brings, so the crystal may be unstable against one.", "The values with spin–orbit coupling rest on a further run, with no atom moved. All the others leave it out.", "The hull is built from a list of measured and predicted phases of these elements, in the same method. Most of those were relaxed by a learned potential and then loosely by DFT, which in a few left the potential's cell as it was.", "In our tests the cohesive energies of 22 transition metals missed by 0.4 eV per atom on average, and a compound carries its elements' errors in proportion.", "The states at the Fermi level are averaged over about 0.1 eV.", "A label such as Hf1 counts that element's sites, in the structure's order.", "Our list of phases has no other structure of this formula, so none was compared."], "values": {"formation_energy_eV_per_atom": -0.759, "energy_above_hull_meV_per_atom": 16, "cohesive_energy_eV_per_atom": 5.64, "band_gap_eV": 0.0, "states_at_fermi_level_per_eV_per_atom": 0.24, "unenhanced_sommerfeld_coefficient_mJ_per_K2_per_mol_of_atoms": 0.56, "density_g_per_cm3": 10.4, "volume_Å3_per_atom": 16.48, "magnetic_order": "none", "formation_energy_with_spin_orbit_eV_per_atom": -0.76, "band_gap_with_spin_orbit_eV": 0.0, "states_at_fermi_level_with_spin_orbit_per_eV_per_atom": 0.24, "dimensions_of_bonding": 3, "is_polar": true, "nearest_neighbours_Å": {"Cu–Al": 2.49, "Cu–Ga": 2.5, "Rh–Al": 2.68, "Hf–Rh": 2.74}, "neighbours": {"Hf1": "4 Rh at 2.76 Å, 1 Cu at 2.90 Å, 2 Ga at 2.94 Å, 4 Al at 3.02 Å and 2 Hf at 3.33 Å", "Hf2": "4 Rh (2 at 2.74 and 2 at 2.77 Å), 1 Cu at 2.84 Å, 4 Al (2 at 2.98 and 2 at 3.03 Å), 2 Ga at 3.00 Å and 2 Hf at 3.33 Å", "Rh": "2 Al at 2.68 and 2.69 Å, 1 Ga at 2.72 Å and 6 Hf (2 at 2.74, 2 at 2.76 and 2 at 2.77 Å)", "Cu": "4 Al at 2.49 Å, 2 Ga at 2.50 Å and 3 Hf (2 at 2.84 and 1 at 2.90 Å)", "Ga": "2 Cu at 2.50 Å, 2 Rh at 2.72 Å and 6 Hf (2 at 2.94 and 4 at 3.00 Å)", "Al": "2 Cu at 2.49 Å, 2 Rh at 2.68 and 2.69 Å and 6 Hf (2 at 2.98, 2 at 3.02 and 2 at 3.03 Å)"}, "shortest_distances_of_other_pairs_Å": {"Al–Al": 3.18, "Ga–Al": 3.23, "Rh–Rh": 3.33, "Cu–Cu": 3.33, "Ga–Ga": 3.33}, "lowest_mixture_of_other_formulas": [{"formula": "Hf3RhCu2Al3", "space_group": "P-62m", "share_of_atoms": 0.4, "formation_energy_eV_per_atom": -0.618, "structure_is_from": "OQMD"}, {"formula": "Rh2HfAl", "space_group": "I4/mmm", "share_of_atoms": 0.356, "formation_energy_eV_per_atom": -1.094, "structure_is_from": "OQMD"}, {"formula": "HfGa", "space_group": "I4_1/amd", "share_of_atoms": 0.178, "formation_energy_eV_per_atom": -0.604, "structure_is_by_analogy": true}, {"formula": "HfCuGa", "space_group": "P6_3mc", "share_of_atoms": 0.067, "formation_energy_eV_per_atom": -0.467, "structure_is_from": "Alexandria"}], "energy_above_that_mixture_meV_per_atom": 16}, "structure": {"cell": {"a": 3.329, "b": 12.39, "c": 7.19}, "sites": [["Hf", "2a", 0, 0, 0], ["Hf", "4d", 0, 0.1983, 0.3979], ["Rh", "4e", 0.5, 0.1687, 0.0948], ["Cu", "2a", 0, 0, 0.5968], ["Ga", "2b", 0.5, 0, 0.3377], ["Al", "4e", 0.5, 0.1283, 0.7283]], "relaxed_in": "r²SCAN", "before_relaxation": {"source": "a calculated one from the Open Quantum Materials Database", "space_group": "Amm2", "cell": {"a": 3.359, "b": 12.424, "c": 7.221}, "sites": [["Hf", "2a", 0, 0, 0], ["Hf", "4d", 0, 0.1992, 0.396], ["Rh", "4e", 0.5, 0.1687, 0.0932], ["Cu", "2a", 0, 0, 0.5964], ["Ga", "2b", 0.5, 0, 0.3358], ["Al", "4e", 0.5, 0.1287, 0.7271]]}}, "notes_on_the_results": {"notes": ["The formation energy is relative to hcp Hf, fcc Rh, fcc Cu, α-Ga and fcc Al.", "The HfGa in the mixture lies 29 meV per atom below a measured form, which is in space group Pbcm (COD 1522450).", "No lower state came from starting with parallel spins.", "Its electrons could fill whole bands, but these overlap the next by at least 1.33 eV."]}, "run_times": {"relaxation_and_ground_state": ["The learned potential PET-MAD, first guess at the structure, which DFT may not use (9 atoms): 13 s on 4 vCPUs (Intel Xeon).", "r²SCAN single point, 5 runs (9 atoms): from 14 s (224 k-points, light settings) to 32 s (600 k-points) on 4 vCPUs (AMD EPYC), summing to 2.0 min.", "r²SCAN relaxation, 2 runs (9 atoms, 5 steps): 13 s (256 k-points) and 23 s (600 k-points) on 16 vCPUs (AMD EPYC).", "r²SCAN single point with band energies (9 atoms, 288 k-points, bands at 256 k-points): 19 s on 16 vCPUs (AMD EPYC).", "r²SCAN single point with density of states (9 atoms, 144 k-points, 1,152-point k-mesh for the density of states): 18 s on 16 vCPUs (AMD EPYC).", "r²SCAN+SOC single point with density of states (9 atoms, 144 k-points, 1,152-point k-mesh for the density of states): 38 s on 16 vCPUs (AMD EPYC).", "Together these used 38 vCPU-minutes."]}}